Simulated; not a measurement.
{"formula": "Cs3LaDy2Se6", "space_group": "C2/m", "property": "band gap", "method": {"name": "HSE06, without phonons or spin–orbit coupling", "program": "our DFT code", "known_error": "In our tests on six semiconductors with 4f electrons in the core, HSE06's gap was narrower than the measured one, mostly an edge of absorption, by 0.35 eV on average and by up to 0.6."}, "notes": ["HSE06's band edges were sought on its k-mesh, at points where the ground state's bands lie at or near their edges, and where its own levels pointed to a narrower gap. So a place that symmetry doesn't fix is usually taken from those bands, and is only rough.", "Real 4f levels can lie within the gap, and absorb light below it.", "Coordinates of k are in the reciprocal axes of the conventional cell.", "The remaining notes are on the crystal's structure and ground state.", "Dy is calculated as trivalent, with its 4f electrons held in the core, so their moment and levels are left out. Its PAW file is pslibrary's, regenerated with an added f projector that was set by agreement with VASP."], "structure": {"cell": {"a": 7.424, "b": 12.855, "c": 8.68, "beta": 106.57}, "sites": [["Cs", "2a", 0, 0, 0], ["Cs", "4g", 0, 0.3362, 0], ["La", "2d", 0, 0.5, 0.5], ["Dy", "4h", 0, 0.167, 0.5], ["Se", "4i", 0.2165, 0, 0.6876], ["Se", "8j", 0.2361, 0.327, 0.689]], "relaxed_in": "r²SCAN+rVV10", "starting_structure": "a calculated one from the Alexandria database"}, "values": {"band_gap_eV": 2.69, "gap_type": "indirect", "valence_top_at": "Γ", "conduction_bottom_at": "zone-boundary point k = (0, 1, 0)", "least_direct_gap_eV": 3.05, "least_direct_gap_at": "near k = (0.5, 0.39, −0.5)"}, "ground_state": {"method": "r²SCAN+rVV10", "program": "our DFT code", "energy_above_hull_meV_per_atom": 8, "band_gap_eV": 2.23, "magnetic_order_without_4f_moments": "none"}, "run_times": {"this_property": ["Our DFT code, HSE06 single point with band energies (12 atoms, 3×3×3 k-mesh, bands at 7 k-points): 2.2 min on 16 vCPUs (AMD EPYC)."]}}